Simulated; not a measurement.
{"formula": "RbAg3Zn4F12", "space_group": "Im-3", "property": "relaxed structure and formation energy", "method": {"name": "r²SCAN", "program": "dft", "known_error": "On oxides and halides in our tests, it missed measured formation enthalpies by 0.07 eV per atom and volumes by 1% on average. Its competing phases and elements may have used any of our builds. Put on one zero, their energies agreed within 0.13 meV per atom in nine of ten, but about one magnetic run in fifty ended in another state."}, "notes": ["A learned potential took the relaxation's first steps, and DFT finished it. No distortion of lower symmetry was looked for, except any that an order of spins or orbitals brings, so the crystal may be unstable against one.", "The hull is built from a list of measured and predicted phases of these elements, in the same method. Most of those were relaxed by a learned potential and then loosely by DFT, which in a few left the potential's cell as it was.", "In our tests the cohesive energies of 22 transition metals missed by 0.4 eV per atom on average, and a compound carries its elements' errors in proportion.", "The formation energy is relative to bcc Rb, fcc Ag, hcp Zn and F₂ molecules.", "Our list of phases has no other structure of this formula, so none was compared.", "r²SCAN puts Cu's and Ag's filled d levels too high, so such a compound's gap is typically 1 to 2 eV too narrow, and can close."], "structure": {"cell": {"a": 7.993}, "sites": [["Rb", "2a", 0, 0, 0], ["Ag", "6b", 0, 0.5, 0.5], ["Zn", "8c", 0.25, 0.25, 0.25], ["F", "24g", 0, 0.2176, 0.2834]], "relaxed_in": "r²SCAN", "before_relaxation": {"source": "a calculated one from the Alexandria database", "space_group": "Im-3", "cell": {"a": 8.157}, "sites": [["Rb", "2a", 0, 0, 0], ["Ag", "6b", 0, 0.5, 0.5], ["Zn", "8c", 0.25, 0.25, 0.25], ["F", "24g", 0, 0.2146, 0.2843]]}}, "values": {"formation_energy_eV_per_atom": -2.221, "energy_above_hull_meV_per_atom": 4, "cohesive_energy_eV_per_atom": 3.51, "band_gap_eV": 2.29, "gap_is_direct": true, "least_direct_gap_eV": 2.29, "density_g_per_cm3": 5.84, "volume_Å3_per_atom": 12.77, "magnetic_order": "none", "dimensions_of_bonding": 3, "is_polar": false, "nearest_neighbours_Å": {"Zn–F": 2.03, "Ag–F": 2.45, "Rb–F": 2.86}, "neighbours": {"Rb": "12 F at 2.86 Å", "Ag": "8 F (4 at 2.45 and 4 at 2.84 Å) [distorted AgF₈ cube; 4 more F at 3.20 Å]", "Zn": "6 F at 2.03 Å [ZnF₆ octahedron]", "F": "2 Zn at 2.03 Å (159° apart), 2 Ag at 2.45 and 2.84 Å and 1 Rb at 2.86 Å"}, "shortest_distances_of_other_pairs_Å": {"Rb–Zn": 3.46, "Ag–Zn": 3.46, "Rb–Ag": 4.0, "Ag–Ag": 4.0, "Zn–Zn": 4.0}, "lowest_mixture_of_other_formulas": [{"formula": "AgZnF3", "space_group": "R-3c", "share_of_atoms": 0.75, "formation_energy_eV_per_atom": -2.028, "structure_is_by_analogy": true}, {"formula": "RbZnF3", "space_group": "Pm-3m", "share_of_atoms": 0.25, "formation_energy_eV_per_atom": -2.817, "structure_is_by_analogy": true}], "energy_above_that_mixture_meV_per_atom": 4}, "notes_on_the_results": {"notes": ["Through its 8 F, Ag shares edges with 4 Ag and 8 Zn. Through its 6 F, Zn shares edges with 6 Ag, and corners with 6 Zn (Zn–F–Zn 159°). That count leaves out Rb.", "No moments survive from a start with parallel spins.", "The band gap is direct, at Γ."]}, "run_times": {"relaxation_and_ground_state": ["The learned potential PET-MAD, first guess at the structure, which DFT may not use (20 atoms): 16 s on 4 vCPUs (AMD EPYC).", "r²SCAN single point, 2 runs (20 atoms): 13 s (32 k-points, spin-polarised) and 14 s (6×6×6 k-mesh) on 4 vCPUs (Intel Xeon).", "r²SCAN relaxation (20 atoms, 32 k-points, 4 steps): 7 s on 4 vCPUs (AMD EPYC).", "r²SCAN single point with band energies, 2 runs (20 atoms, 32 k-points): 4 s (bands at 2 k-points) and 13 s (bands at 21 k-points) on 4 vCPUs.", "Together these used 4.5 vCPU-minutes."]}}